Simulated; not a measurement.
{"formula": "Rb2BaO2", "space_group": "P2_1/c", "property": "Bader charges", "method": {"name": "r²SCAN+rVV10, with Bader's analysis of the density", "program": "our DFT code", "known_error": "In our tests on over 100 crystals, our DFT code's and VASP's mean charges of an element differed by 0.01 e in the median, and by about 0.3 e at most, in perchlorates, where our DFT code's match a calculation with all the electrons."}, "notes": ["A Bader charge is not an oxidation state: in a salt it's usually smaller, and in an alloy it also counts how the atoms share the space.", "Our own script averages the atoms' charges, and gives any maximum of the density on a bond between two like atoms of a non-metal or metalloid to those atoms.", "The remaining notes are on the crystal's structure and ground state.", "The gap in r²SCAN+rVV10 is typically 20 to 30% too narrow, by our tests."], "caution": "The crystal's structure or ground state is in some doubt; see the notes after the results.", "structure": {"cell": {"a": 9.797, "b": 7.301, "c": 7.023, "beta": 93.11}, "sites": [["Rb", "4e", 0.0119, 0.254, 0.0092], ["Rb", "4e", 0.3256, 0.6657, 0.45], ["Ba", "4e", 0.3602, 0.132, 0.3675], ["O", "4e", 0.15, 0.5292, 0.7442], ["O", "4e", 0.4499, 0.0772, 0.7135]], "relaxed_in": "r²SCAN+rVV10", "starting_structure": "a calculated one from the Alexandria database"}, "values": {"mean_charges_e": {"Rb": 0.77, "Ba": 1.39, "O": -1.47}, "mean_basin_volumes_Å3": {"Rb": 27.6, "Ba": 27.6, "O": 20.8}}, "ground_state": {"method": "r²SCAN+rVV10", "program": "our DFT code", "energy_above_hull_meV_per_atom": 33, "magnetic_order": "none"}, "notes_on_the_results": {"notes": ["The remaining notes are on the crystal's structure and ground state.", "Learned potentials relaxed some other structures of this formula and put them higher, and DFT didn't calculate them, so one may still be lower."]}, "run_times": {"this_property": ["Our DFT code, r²SCAN+rVV10 single point with Bader charges (20 atoms, 90 k-points): 28 s on 16 vCPUs (Intel Xeon)."]}}